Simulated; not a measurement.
{"formula": "Pb3ZrTi2O9", "space_group": "Cm", "property": "point defect", "of": {"defect": "Fe on Zr's site"}, "method": {"name": "r²SCAN supercell at one k-point, searched from several starting structures in PBEsol, corrected for its size, and set against HSE06's band edges", "program": "VASP 6.6.1, with our DFT code for the band edges and the permittivity, and pydefect 0.10.1 for the correction", "known_error": "Twenty-nine levels of Ti to Cu, nearly all in tetrahedral semiconductors, were 0.2 eV from measured ones on average, but both in gaps of over 3.5 eV were 0.8 too high; formation energies were 0.5 eV off for Schottky and Frenkel pairs, nearly all in halides, and a like calculation of neutral oxygen vacancies was 0.8 eV off."}, "notes": ["Charges from +4 to −4 were calculated, in a supercell of 90 atoms whose images lie 10.3 Å apart. There, at one mean-value k-point, away from Γ, VASP relaxed 44 defect structures with PBEsol, and then, with r²SCAN, the best at each charge that the defect held. A relaxation stops, often at its first step in the second functional, once it is predicted to gain under 4 meV more in the first or 8 meV in the second, and that gain is counted. One that runs out of steps may have up to 50 meV left. The size correction (after Kumagai and Oba) uses a static permittivity of 22 to 172 by axis.", "The band edges are HSE06's, by our DFT code, 3.4 eV apart. Aligned by the mean electrostatic potential, HSE06's valence-band top lies 0.40 eV below r²SCAN's, and its conduction-band bottom 0.51 eV above r²SCAN's, whose gap is 2.48 eV with the supercell's settings. These values leave out spin–orbit coupling, which narrows the ground state's gap by 0.03 eV. Unless it is said below, a deep level stays put while those edges move, so its depth changes by that edge's shift.", "Only the nearest neighbours are listed, so longer bonds may be left out.", "The remaining notes are on the crystal's structure and ground state.", "The gap in r²SCAN is typically 20 to 30% too narrow, by our tests."], "caution": "Some of these results are doubtful; see the notes after them.", "structure": {"cell": {"a": 10.277, "b": 5.603, "c": 7.035, "beta": 85.87}, "sites": [["Pb", "2a", 0, 0, 0], ["Pb", "2a", 0.3346, 0, 0.3257], ["Pb", "2a", 0.6577, 0, 0.6918], ["Zr", "2a", 0.976, 0, 0.4957], ["Ti", "2a", 0.3055, 0, 0.8242], ["Ti", "2a", 0.6511, 0, 0.1651], ["O", "2a", 0.1192, 0, 0.6615], ["O", "2a", 0.4409, 0, -0.0332], ["O", "2a", 0.7878, 0, 0.3039], ["O", "4b", 0.0345, 0.2623, 0.297], ["O", "4b", 0.1962, 0.2527, -0.0254], ["O", "4b", 0.358, 0.2449, 0.6414]], "relaxed_in": "r²SCAN", "starting_structure": "a calculated one from the Materials Project"}, "values": {"stable_charges": null, "transition_levels": null, "formation_energy_with_fermi_level_at_valence_band_top_eV": null, "formation_energy_with_fermi_level_in_mid_gap_eV": null}, "ground_state": {"method": "r²SCAN", "program": "our DFT code", "energy_above_hull_meV_per_atom": 20, "magnetic_order": "none"}, "notes_on_the_results": {"notes": ["The defect's levels aren't settled, since at a charge of −4 a run didn't finish or didn't settle.", "The study goes on without counting those runs of the defect, so none of the numbers below is settled. That leaves no calculated state at a charge of −4, though one there may be stable. It may lie far lower, so any formation energy below may be far too high, and any charge beyond those that were calculated is a guess. As the Fermi level rises through the gap, the defect's charge goes from +1 to −1, then −2. (+1/−1) lies 0.56 eV above the valence-band top and 2.82 eV below the conduction-band bottom. It takes more than one electron at once (negative U), and there the charge 0 lies 0.13 eV higher. (−1/−2) lies 2.40 eV above the valence-band top and 0.98 eV below the conduction-band bottom.", "At a charge of −2, with four unpaired electrons and 88% of the atoms' spin on one Fe, it has 5 O at 1.88 to 2.11 Å, where Zr had 5 O at 1.94 to 2.09 Å. At a charge of −1, with five unpaired electrons and 83% of the atoms' spin on one Fe, it has 5 O at 1.83 to 2.06 Å, where Zr had 5 O at 1.94 to 2.09 Å. At a charge of +1, with three unpaired electrons and 82% of the atoms' spin on one Fe, it has 5 O at 1.68 to 1.92 Å, where Zr had 5 O at 1.94 to 2.09 Å.", "Formation energy, not settled: −0.23 eV with the Fermi level in mid-gap (0.34 eV at the valence-band top and −2.90 eV at the conduction-band bottom), under the conditions of growth that favour the defect most, with chemical potentials, counted from the elements at 0 K, of −2.57 eV for Fe and −9.03 eV for Zr, in equilibrium with O₂ gas at 1000 K and 1 bar, solid ZrO₂ from the Materials Project and solid Fe₂O₃ from the Materials Project. Where the energy is below zero, the defect would form until it had moved the Fermi level. These energies put the crystal 20 meV per atom above its competing phases of other formulas, which is within the functional's error, so it is taken as level with them, which narrows the chemical potentials' range or fixes them.", "At a charge of −2 the defect can capture a hole from the valence-band top, which frees 2.40 eV. Its luminescence isn't settled, since its levels aren't, so these numbers are only for information. The atoms then move, by 2.2 amu^½ Å in mass-weighted distance, and give 0.59 eV to phonons, so the emission peaks at 1.81 eV. Of that relaxation, 0.24 eV is the correction for the cell's size, mostly for the ions' polarisation beyond it. The motion and its forces are only those within the cell. By the forces that set off that motion, the phonons' mean energy is 69 meV, and so the Huang–Rhys factor is 8.6. That makes the band 0.48 eV wide at half its height in the cold, and 0.51 eV at 300 K. The two states' parabolas cross 1.4 eV up, which is the classical barrier to capture without light. Any error in HSE06's gap passes into these energies.", "At a charge of −4 at least one starting structure didn't settle, or rearranged the whole cell, and is left out. Where Fe has a partly filled d or f shell, its levels are less sure, since r²SCAN misplaces such a shell. At a charge of +2 a state with four unpaired electrons lay lowest in PBEsol, but had some of its charge in a band. So the one that was kept, with no unpaired electrons, may be an excited state, and that charge more stable than it seems. At a charge of +4 a state with two unpaired electrons lay lowest in PBEsol, but had some of its charge in a band. So the one that was kept, with no unpaired electrons, may be an excited state, and that charge more stable than it seems."]}, "run_times": {"this_property": ["Our DFT code, r²SCAN single point (15 atoms, 48 k-points): 14 s on 4 vCPUs (Intel Xeon).", "Our DFT code, HSE06 single point with band energies (15 atoms, 48 k-points, bands at 4 k-points): 63 s on 16 vCPUs (AMD EPYC).", "Our DFT code, r²SCAN single point with band energies (15 atoms, 90 k-points, bands at 4 k-points): 22 s on 4 vCPUs (Intel Xeon).", "Our DFT code, r²SCAN DFPT Γ-point phonons, permittivity and Born charges with their ground state (15 atoms, 48 k-points, further k-points of its own for the field's response): 40 s on 16 vCPUs (AMD EPYC).", "Our DFT code, r²SCAN DFPT Γ-point phonons with their ground state (15 atoms, 240 k-points): 98 s on 16 vCPUs (AMD EPYC).", "pydefect, finite-size charge corrections, 47 runs: 2 to 4 s each on 4 vCPUs (AMD EPYC), summing to 2.2 min.", "Its runs, timed or not, include those on the perfect crystal, and any on an element, but not those behind its hull of competing phases."]}}